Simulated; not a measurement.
{"series": "Capture at the (+2/+1) level of H_i in β-Ga₂O₃, alone and with a neighbouring defect", "what_changes": "the neighbour", "about": "These values are gathered from the members' own records, and the series may have further members that aren't given here. A pair of members is compared in the methods that have both. The methods disagree on it if two put it in opposite orders, each by more than any stated margin, and it's otherwise too close to tell if one is within that margin. Signs are counted likewise. A percentage is null where the mean size is within the margin. Agreement between methods doesn't show that they're right.", "quantities": [{"quantity": "the level above the valence band, in eV", "methods_and_checks": ["DFT, in supercells of 120 to 224 sites, with the screened hybrid HSE06, r²SCAN with 1/ε∞ of exact exchange (DD-r²SCAN), the middle-range hybrid HISS and plain r²SCAN. Each has its own band edges and its own curves, along the line between the two charges' minima. A small v is a vacancy. HSE06's levels passed their lab check, missing 55 measured ones, mostly in Si, Ge and GaN, by 0.13 eV on average (10% of the gap), while HISS's and r²SCAN's failed it. HSE06's differences within a host missed by 0.14 eV, nearly their own mean size, its only three in oxides were about 0.4 eV too shallow, and no gate oxide or silicon nitride was checked."], "members": [{"member": "v_Ga–H_i", "note": "It lies on site 1 of Ga's 2 kinds (4 O at a mean 1.84 Å in the crystal). Its own record has further notes.", "HSE06": 1.09, "DD-r²SCAN": 1.81, "HISS": 1.65, "r²SCAN": 0.22}, {"member": "Li_Ga–H_i", "note": "It lies on site 1 of Ga's 2 kinds (4 O at a mean 1.84 Å in the crystal). Its own record has further notes. It's outside the gap in r²SCAN. The search for starts, in HSE06 or r²SCAN, met a state well under its own lowest Li_Ga–H_i(+2), at this charge or another, in which the host had rearranged further or another defect had formed. That state wasn't taken as a start.", "HSE06": 0.63, "DD-r²SCAN": 1.05, "HISS": 1.18, "r²SCAN": -0.5}, {"member": "C_O–H_i", "note": "It lies on site 1 of O's 3 kinds (3 Ga at a mean 1.91 Å in the crystal). +2 is never the stable charge. Its own record has further notes. In C_O–H_i(+2), C has left its site.", "HSE06": 1.96, "DD-r²SCAN": 2.77, "HISS": 2.65, "r²SCAN": 1.13}, {"member": "N_O–H_i", "note": "It lies on site 3 of O's 3 kinds (3 Ga at a mean 1.87 Å in the crystal). +1 is never the stable charge. Its own record has further notes.", "HSE06": 1.38, "DD-r²SCAN": 1.78, "HISS": 1.87, "r²SCAN": 0.32}, {"member": "H_i–O_i", "note": "Its own record has further notes.", "HSE06": 0.88, "DD-r²SCAN": 1.54, "HISS": 1.41, "r²SCAN": 0.06}, {"member": "S_O–H_i", "note": "It lies on site 1 of O's 3 kinds (3 Ga at a mean 1.91 Å in the crystal). +2 is never the stable charge. Its own record has further notes.", "HSE06": 0.75, "HISS": 1.31, "r²SCAN": 0.08}, {"member": "Ti_Ga–H_i", "note": "It lies on site 2 of Ga's 2 kinds (6 O at a mean 2.00 Å in the crystal). Its own record has further notes.", "HSE06": 3.18, "DD-r²SCAN": 3.65, "HISS": 3.41, "r²SCAN": 2.64}, {"member": "Fe_Ga–H_i", "note": "It lies on site 2 of Ga's 2 kinds (6 O at a mean 2.00 Å in the crystal). Its own record has further notes.", "HSE06": 0.32, "HISS": 0.45, "r²SCAN": 0.16}]}, {"quantity": "the mean of the two charges' relaxation energies, in eV", "methods_and_checks": ["DFT, in supercells of 120 to 224 sites, with the screened hybrid HSE06, r²SCAN with 1/ε∞ of exact exchange (DD-r²SCAN), the middle-range hybrid HISS and plain r²SCAN. Each has its own band edges and its own curves, along the line between the two charges' minima. A small v is a vacancy. These missed their lab check: 20 in HSE06, mostly in GaN, were too large by 0.17 eV on average (53% of their mean), as an offset and not a factor, though changes within a host were good to 28%."], "members": [{"member": "v_Ga–H_i", "note": "It lies on site 1 of Ga's 2 kinds (4 O at a mean 1.84 Å in the crystal). Its own record has further notes. r²SCAN's rests on an extended curve.", "HSE06": 2.04, "DD-r²SCAN": 2.17, "HISS": 2.28, "r²SCAN": 1.68}, {"member": "Li_Ga–H_i", "note": "It lies on site 1 of Ga's 2 kinds (4 O at a mean 1.84 Å in the crystal). Its own record has further notes. HSE06's rests on an extended curve."}, {"member": "C_O–H_i", "note": "It lies on site 1 of O's 3 kinds (3 Ga at a mean 1.91 Å in the crystal). +2 is never the stable charge. Its own record has further notes. In C_O–H_i(+2), C has left its site.", "HSE06": 1.71, "DD-r²SCAN": 1.88, "HISS": 1.96, "r²SCAN": 1.55}, {"member": "N_O–H_i", "note": "It lies on site 3 of O's 3 kinds (3 Ga at a mean 1.87 Å in the crystal). +1 is never the stable charge. Its own record has further notes. HSE06's, DD-r²SCAN's, HISS's and r²SCAN's rest on an extended curve.", "HSE06": 3.18, "DD-r²SCAN": 3.42, "HISS": 3.72, "r²SCAN": 2.59}, {"member": "H_i–O_i", "note": "Its own record has further notes. HSE06's and r²SCAN's rest on an extended curve.", "HSE06": 1.63, "DD-r²SCAN": 1.71, "HISS": 1.77, "r²SCAN": 1.32}, {"member": "S_O–H_i", "note": "It lies on site 1 of O's 3 kinds (3 Ga at a mean 1.91 Å in the crystal). +2 is never the stable charge. Its own record has further notes. r²SCAN's rests on an extended curve.", "HSE06": 1.05, "HISS": 1.12, "r²SCAN": 0.8}, {"member": "Ti_Ga–H_i", "note": "It lies on site 2 of Ga's 2 kinds (6 O at a mean 2.00 Å in the crystal). Its own record has further notes. r²SCAN's rests on an extended curve.", "HSE06": 1.07, "DD-r²SCAN": 1.14, "HISS": 1.18, "r²SCAN": 0.87}, {"member": "Fe_Ga–H_i", "note": "It lies on site 2 of Ga's 2 kinds (6 O at a mean 2.00 Å in the crystal). Its own record has further notes. HSE06's, DD-r²SCAN's and r²SCAN's rest on an extended curve.", "DD-r²SCAN": 1.06, "r²SCAN": 1.02}]}, {"quantity": "the classical barrier to capturing an electron, in eV, where the level is in the gap and the curves give one under 2.5", "methods_and_checks": ["DFT, in supercells of 120 to 224 sites, with the screened hybrid HSE06, r²SCAN with 1/ε∞ of exact exchange (DD-r²SCAN), the middle-range hybrid HISS and plain r²SCAN. Each has its own band edges and its own curves, along the line between the two charges' minima. A small v is a vacancy. These missed their lab check: half of 16 in HSE06 were 0.12 to 2.3 eV where the measured activation energy is under 0.09, so a high one doesn't show that the real capture is slow."], "members": [{"member": "v_Ga–H_i", "note": "It lies on site 1 of Ga's 2 kinds (4 O at a mean 1.84 Å in the crystal). Its own record has further notes. HSE06's, DD-r²SCAN's and r²SCAN's rest on an extended curve.", "HSE06": 0.05, "r²SCAN": 0.07}, {"member": "Li_Ga–H_i", "note": "It lies on site 1 of Ga's 2 kinds (4 O at a mean 1.84 Å in the crystal). Its own record has further notes. HSE06's rests on an extended curve.", "HSE06": 0.03}, {"member": "C_O–H_i", "note": "It lies on site 1 of O's 3 kinds (3 Ga at a mean 1.91 Å in the crystal). +2 is never the stable charge. Its own record has further notes. In C_O–H_i(+2), C has left its site. r²SCAN's rests on an extended curve.", "HSE06": 0.02, "DD-r²SCAN": 0.09, "HISS": 0.06, "r²SCAN": 0.0}, {"member": "N_O–H_i", "note": "It lies on site 3 of O's 3 kinds (3 Ga at a mean 1.87 Å in the crystal). +1 is never the stable charge. Its own record has further notes. HSE06's, DD-r²SCAN's and r²SCAN's rest on an extended curve.", "DD-r²SCAN": 0.04, "r²SCAN": 0.08}, {"member": "H_i–O_i", "note": "Its own record has further notes."}, {"member": "S_O–H_i", "note": "It lies on site 1 of O's 3 kinds (3 Ga at a mean 1.91 Å in the crystal). +2 is never the stable charge. Its own record has further notes. HSE06's rests on an extended curve."}, {"member": "Ti_Ga–H_i", "note": "It lies on site 2 of Ga's 2 kinds (6 O at a mean 2.00 Å in the crystal). Its own record has further notes. r²SCAN's rests on an extended curve.", "HSE06": 0.0, "r²SCAN": 0.06}, {"member": "Fe_Ga–H_i", "note": "It lies on site 2 of Ga's 2 kinds (6 O at a mean 2.00 Å in the crystal). Its own record has further notes."}]}, {"quantity": "the classical barrier to capturing a hole, in eV, where the level is in the gap and the curves give one under 2.5", "methods_and_checks": ["DFT, in supercells of 120 to 224 sites, with the screened hybrid HSE06, r²SCAN with 1/ε∞ of exact exchange (DD-r²SCAN), the middle-range hybrid HISS and plain r²SCAN. Each has its own band edges and its own curves, along the line between the two charges' minima. A small v is a vacancy. These missed their lab check: half of 16 in HSE06 were 0.12 to 2.3 eV where the measured activation energy is under 0.09, so a high one doesn't show that the real capture is slow."], "members": [{"member": "v_Ga–H_i", "note": "It lies on site 1 of Ga's 2 kinds (4 O at a mean 1.84 Å in the crystal). Its own record has further notes. HSE06's, DD-r²SCAN's, HISS's and r²SCAN's rest on an extended curve.", "HSE06": 0.08, "DD-r²SCAN": 0.0, "HISS": 0.03}, {"member": "Li_Ga–H_i", "note": "It lies on site 1 of Ga's 2 kinds (4 O at a mean 1.84 Å in the crystal). Its own record has further notes. HSE06's rests on an extended curve."}, {"member": "C_O–H_i", "note": "It lies on site 1 of O's 3 kinds (3 Ga at a mean 1.91 Å in the crystal). +2 is never the stable charge. Its own record has further notes. In C_O–H_i(+2), C has left its site.", "HSE06": 0.09, "r²SCAN": 0.01}, {"member": "N_O–H_i", "note": "It lies on site 3 of O's 3 kinds (3 Ga at a mean 1.87 Å in the crystal). +1 is never the stable charge. Its own record has further notes.", "HSE06": 0.27, "r²SCAN": 0.56}, {"member": "H_i–O_i", "note": "Its own record has further notes. HSE06's and r²SCAN's rest on an extended curve.", "HSE06": 0.07, "DD-r²SCAN": 0.0, "HISS": 0.01}, {"member": "S_O–H_i", "note": "It lies on site 1 of O's 3 kinds (3 Ga at a mean 1.91 Å in the crystal). +2 is never the stable charge. Its own record has further notes. r²SCAN's rests on an extended curve.", "HSE06": 0.01, "HISS": 0.01}, {"member": "Ti_Ga–H_i", "note": "It lies on site 2 of Ga's 2 kinds (6 O at a mean 2.00 Å in the crystal). Its own record has further notes."}, {"member": "Fe_Ga–H_i", "note": "It lies on site 2 of Ga's 2 kinds (6 O at a mean 2.00 Å in the crystal). Its own record has further notes. DD-r²SCAN's and r²SCAN's rest on an extended curve.", "DD-r²SCAN": 0.05}]}]}